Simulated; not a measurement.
{"formula": "YHf2Co2", "space_group": "I4/mmm", "property": "relaxed structure and formation energy", "method": {"name": "r²SCAN", "program": "dft", "known_error": "On alloys and other crystals with few anions or none in our tests, it missed measured formation enthalpies by 0.05 eV per atom and volumes by 1.5% on average. Its competing phases and elements may have used any of our builds. Put on one zero, their energies agreed within 0.13 meV per atom in nine of ten, but about one magnetic run in fifty ended in another state."}, "notes": ["A learned potential took the relaxation's first steps, and DFT finished it. No distortion of lower symmetry was looked for, except any that an order of spins or orbitals brings, so the crystal may be unstable against one.", "The values with spin–orbit coupling rest on a further run, with no atom moved. All the others leave it out.", "The hull is built from a list of measured and predicted phases of these elements, in the same method. Most of those were relaxed by a learned potential and then loosely by DFT, which in a few left the potential's cell as it was.", "In our tests the cohesive energies of 22 transition metals missed by 0.4 eV per atom on average, and a compound carries its elements' errors in proportion.", "The states at the Fermi level are averaged over about 0.1 eV.", "The formation energy is relative to hcp Y (ferromagnetic in r²SCAN, unlike the real metal; the moments lower that metal by about 40 meV per Y atom), hcp Hf and ferromagnetic fcc Co (lower in r²SCAN than its usual form).", "Our list of phases has no other structure of this formula, so none was compared.", "r²SCAN puts the magnetic metals Cr, Fe and Co too low in energy beside many of their compounds, so one that has been made can seem unstable, most of all where that element is among its competing phases. In our tests, the formation energies of CoSb, Co₂P, Zr₂Co, HfCo₂, FeGe, FeSi and Cr₃Si lay about 0.1 to 0.2 eV per atom above measured ones, but those of Pt's alloys with Cr or Fe (CrPt₃, FePt, FePt₃ and Fe₃Pt) lay about as far below."], "values": {"formation_energy_eV_per_atom": -0.138, "energy_above_hull_meV_per_atom": 192, "cohesive_energy_eV_per_atom": 5.4, "band_gap_eV": 0.0, "states_at_fermi_level_per_eV_per_atom": 0.58, "unenhanced_sommerfeld_coefficient_mJ_per_K2_per_mol_of_atoms": 1.36, "density_g_per_cm3": 9.84, "volume_Å3_per_atom": 19.02, "magnetic_order": "none", "formation_energy_with_spin_orbit_eV_per_atom": -0.146, "band_gap_with_spin_orbit_eV": 0.0, "states_at_fermi_level_with_spin_orbit_per_eV_per_atom": 0.6, "dimensions_of_bonding": 3, "is_polar": false, "nearest_neighbours_Å": {"Co–Co": 2.2, "Hf–Co": 2.6, "Y–Co": 3.26}, "neighbours": {"Y": "8 Co at 3.26 Å and 8 Hf at 3.32 Å", "Hf": "4 Co at 2.60 Å, 4 Hf at 3.07 Å and 4 Y at 3.32 Å [distorted cuboctahedron]", "Co": "1 Co at 2.20 Å, 4 Hf at 2.60 Å and 4 Y at 3.26 Å"}, "lowest_mixture_of_other_formulas": [{"formula": "HfCo", "space_group": "Pm-3m", "share_of_atoms": 0.8, "formation_energy_eV_per_atom": -0.412, "structure_is_from": "the Materials Project"}, {"formula": "Y", "share_of_atoms": 0.2}], "energy_above_that_mixture_meV_per_atom": 192}, "structure": {"cell": {"a": 4.348, "c": 10.062}, "sites": [["Y", "2a", 0, 0, 0], ["Hf", "4d", 0, 0.5, 0.25], ["Co", "4e", 0, 0, 0.3909]], "relaxed_in": "r²SCAN", "before_relaxation": {"source": "a calculated one from the Open Quantum Materials Database", "space_group": "I4/mmm", "cell": {"a": 4.355, "c": 10.195}, "sites": [["Y", "2a", 0, 0, 0], ["Hf", "4d", 0, 0.5, 0.25], ["Co", "4e", 0, 0, 0.39]]}}, "notes_on_the_results": {"notes": ["No lower state came from starting with parallel or opposed spins."]}, "run_times": {"relaxation_and_ground_state": ["The learned potential PET-OMat, first guess at the structure, which DFT may not use (5 atoms): 7 s on 4 vCPUs (Intel Xeon).", "r²SCAN single point, 11 runs: from 8 s (5 atoms, 128 k-points, spin-polarised) to 2.2 min (10 atoms, 256 k-points, spin-polarised, light settings) on 4 vCPUs, summing to 5.8 min.", "r²SCAN relaxation, 2 runs (5 atoms): 17 s (400 k-points, 5 steps) and 65 s (972 k-points, 4 steps) on 4 vCPUs.", "r²SCAN single point with band energies (5 atoms, 512 k-points, bands at 199 k-points): 20 s on 4 vCPUs (AMD EPYC).", "r²SCAN single point with density of states (5 atoms, 243 k-points, 1,944-point k-mesh for the density of states): 16 s on 4 vCPUs (AMD EPYC).", "r²SCAN+SOC single point with density of states (5 atoms, 243 k-points, 1,944-point k-mesh for the density of states): 17 s on 16 vCPUs (AMD EPYC).", "Together these used 36 vCPU-minutes."]}}